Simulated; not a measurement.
{"formula": "C18H22CuN4O6", "space_group": "P-1", "property": "refractive index and optical absorption", "method": {"name": "r²SCAN+rVV10 by independent particles, moved to HSE06's gap, without excitons, local fields, phonons or spin–orbit coupling", "program": "dft", "known_error": "We have no test on magnets, and in our tests on 54 other crystals with direct gaps over 1.2 eV, it missed the refractive index measured below the gap by 3% on average."}, "notes": ["In a magnet one shift for all transitions is crude, and those within an ion's own shell, which colour many such crystals, are missing. Local fields, which are strong in a molecule or a molecular ion, would lower the index most along its bonds, and can halve the birefringence, though they hardly changed a carbonate's.", "The onsets share the error of HSE06's gap. In our tests on nine magnetic oxides of copper, HSE06's gap was always wider than the measured one, by 1.4 eV on average.", "Coordinates of k are in the reciprocal axes of the conventional cell.", "The remaining notes are on the crystal's structure and ground state.", "r²SCAN binds monovalent Cu in oxides too weakly against divalent Cu and the metal, by about 0.1 eV for each Cu atom in our test against measurement. So it makes Cu₂O unstable against CuO and Cu, though the real one is stable.", "Without a U, the gap in r²SCAN+rVV10 of a compound with moments on an open d shell can be several times too narrow.", "r²SCAN+rVV10 can choose the wrong magnetic order, or give one to a crystal that really has none."], "caution": "The crystal's structure or ground state is in some doubt; see the notes after the results.", "values": {"refractive_index_at_long_wavelengths": 1.69, "electronic_permittivity": 2.85, "refractive_index_at_589_nm": 1.72, "refractive_index_at_589_nm_by_polarisation": {"at 28° from a": 1.54, "at 24° from c": 1.76, "at 39° from b": 1.84}, "birefringence_at_long_wavelengths": 0.271, "birefringence_at_589_nm": 0.304, "abbe_number": 31, "onset_of_direct_absorption_at_1_per_μm_eV": 4.47, "onset_above_band_gap_eV": 0.44, "onset_of_direct_absorption_at_10_per_μm_eV": 5.33, "direct_absorption_at_589_nm_per_μm": 0, "efficiency_of_an_ideal_solar_cell_0.5_μm_thick_by_direct_absorption_percent": 0.0}, "structure": {"cell": {"a": 7.118, "b": 8.381, "c": 8.549, "alpha": 75.06, "beta": 71.28, "gamma": 81.17}, "sites": [["N", "2i", 0.1364, 0.207, 0.9556], ["N", "2i", 0.3734, 0.6605, 0.8628], ["H", "2i", -0.0128, 0.6946, 0.5095], ["H", "2i", 0.0406, 0.2203, 0.2067], ["H", "2i", 0.088, 0.8703, 0.5187], ["H", "2i", 0.1845, 0.4866, 0.1581], ["H", "2i", 0.2502, 0.6951, 0.4642], ["H", "2i", 0.2485, 0.2203, 0.6975], ["H", "2i", 0.3099, 0.0664, 0.3304], ["H", "2i", 0.3306, 0.7117, 0.967], ["H", "2i", 0.4045, 0.478, 0.6289], ["H", "2i", 0.4524, 1.0103, 0.6517], ["H", "2i", 0.4853, 0.9359, 0.8567], ["Cu", "1a", 0, 0, 0], ["C", "2i", 0.1148, 0.7705, 0.4518], ["C", "2i", 0.1225, 0.282, 0.0809], ["C", "2i", 0.1274, 0.8388, 0.2677], ["C", "2i", 0.2033, 0.4295, 0.0532], ["C", "2i", 0.2379, 0.2805, 0.7978], ["C", "2i", 0.3057, 0.5074, 0.8878], ["C", "2i", 0.3251, 0.4273, 0.7584], ["C", "2i", 0.468, 0.0831, 0.2722], ["C", "2i", 0.4951, 0.749, 0.7169], ["O", "2i", 0.0072, 0.0466, 0.7622], ["O", "2i", 0.2585, 0.7822, 0.1552], ["O", "2i", 0.4318, 0.3021, 0.4134]], "relaxed_in": "r²SCAN+rVV10", "starting_structure": "a measured one from the Crystallography Open Database"}, "ground_state": {"method": "r²SCAN+rVV10", "program": "dft", "energy_above_hull_meV_per_atom": 163, "magnetic_order": "ferromagnetic", "kind_of_order_is_decided_in_this_method": false}, "notes_on_the_results": {"notes": ["Every transition is moved up by 1.59 eV, which makes the least direct gap 4.04 eV, as in HSE06. That is also its band gap, to within 0.02 eV.", "The transition across r²SCAN+rVV10's least direct gap, at the zone-boundary point k = (0.5, 0.5, 0), is forbidden or nearly so: its Kane energy 2|p|²/m is under 0.01 eV. The first transition at that point whose mean Kane energy is 1 eV or more lies 1.58 eV higher.", "Direct absorption that is under 1 per μm, but can still matter in a thick piece, begins at the least direct gap of 4.04 eV.", "Some polarisation reaches 1 per μm at 4.40 eV, and at 5.17 eV all of them do, a spread of 0.78 eV. The first polarisation lies at 5° from c and the last at 40° from a, 85° apart. In between, the strongest absorption falls back to 0.44 per μm, at 5.00 eV.", "Up to 11 eV, the mean ε₂, smoothed by 0.1 eV, has 8 peaks, of which the lowest in energy and the most prominent are 0.18 at 4.6 eV, 4.0 at 5.7 eV, 2.8 at 7.2 eV and 1.8 at 8.6 eV.", "The remaining notes are on the crystal's structure and ground state.", "Its volume ends 9% smaller and its cell's a ends 7% shorter than in the measured structure from which it began. The calculation leaves out thermal and zero-point expansion.", "The magnetic order is undecided, since the lowest states are too close to rank with confidence. The spins lie 7.1 Å or more apart and hardly couple, so they would be paramagnetic at all but the lowest temperatures."]}, "run_times": {"this_property": ["HSE06 single point with band energies (51 atoms, 18 k-points, bands at 7 k-points, spin-polarised): 65 s on 16 vCPUs (Intel Xeon).", "r²SCAN+rVV10 single point with independent-particle optics (51 atoms, 96 k-points, 48-point k-mesh for the optics, 202 bands, k·p interpolation between the k-points, spin-polarised): 95 s on 16 vCPUs (AMD EPYC).", "r²SCAN+rVV10 single point with independent-particle optics (51 atoms, 96 k-points, 1 k-point for the optics, 65 empty bands, spin-polarised): 93 s on 16 vCPUs (AMD EPYC).", "Together these used 67 vCPU-minutes."]}}